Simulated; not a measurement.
{"formula": "Cs3VO3Se", "space_group": "P2_1/m", "property": "spin–orbit splittings at the band edges", "method": {"name": "r²SCAN with spin–orbit coupling", "program": "dft", "known_error": "In our tests on 11 semiconductors with no atom heavier than tellurium, r²SCAN's split-off energies were typically 5% under the measured ones (in Carrier and Wei, arXiv:cond-mat/0403409), while its gaps are usually too narrow, and its spin splittings have had only one test against measurement (Sakano et al., arXiv:1205.3005)."}, "notes": ["The bands, and so the gap, were made self-consistent with spin–orbit coupling, with no atom moved.", "The crystal has an inversion, which with time reversal keeps every level twofold, so no band's spins are split.", "The remaining notes are on the crystal's structure and ground state.", "In a chromate or an alkali metal's vanadate, the gap in r²SCAN+rVV10 can be too wide, as four were by 15 to 23% in our tests."], "structure": {"cell": {"a": 6.948, "b": 6.326, "c": 9.714, "beta": 100.49}, "sites": [["Cs", "2e", 0.1673, 0.25, 0.0328], ["Cs", "2e", 0.2425, 0.25, 0.5086], ["Cs", "2e", 0.7029, 0.25, 0.2377], ["V", "2e", 0.8136, 0.25, 0.7045], ["O", "2e", 0.6955, 0.25, 0.5368], ["O", "4f", 0.0464, 0.5313, 0.2614], ["Se", "2e", 0.5821, 0.25, 0.8566]], "relaxed_in": "r²SCAN+rVV10", "starting_structure": "a guess, made by putting other elements into another crystal's structure, and relaxing or resizing it with learned potentials"}, "values": {"r²SCAN_gap_without_the_coupling_eV": 3.15, "r²SCAN_gap_with_the_coupling_eV": 3.12, "valence_top_at": "Γ", "conduction_bottom_at": "Γ", "valence_spin_splitting_meV": 0, "valence_spin_splitting_coefficient_α_eV_Å": 0, "conduction_spin_splitting_meV": 0, "conduction_spin_splitting_coefficient_α_eV_Å": 0}, "ground_state": {"method": "r²SCAN+rVV10", "program": "dft", "energy_above_hull_meV_per_atom": 0, "magnetic_order": "none"}, "notes_on_the_results": {"notes": ["Without the coupling, neither edge is a threefold level that lies clear of the other bands, so no split-off energy is given."]}, "run_times": {"this_property": ["r²SCAN single point (16 atoms, 24 k-points): 21 s on 4 vCPUs (Intel Xeon).", "r²SCAN single point (16 atoms, 90 k-points): 6 s on 16 vCPUs (AMD EPYC).", "r²SCAN single point with band energies, 2 runs (16 atoms, 24 k-points): 8 s (bands at 30 k-points) and 10 s (bands at 72 k-points) on 16 vCPUs.", "r²SCAN single point with band energies (16 atoms, 24 k-points, bands at 15 k-points): 24 s on 4 vCPUs (Intel Xeon).", "r²SCAN+SOC single point with band energies (16 atoms, 24 k-points, with a search for the band edges over many further k-points): 22 s on 16 vCPUs (AMD EPYC).", "Together these used 15 vCPU-minutes."]}}